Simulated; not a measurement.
{"subject": "Diffusion of Al in place of Hf, with one Hf vacancy, at charge -5, along the (001) twin boundary of HfO2 (monoclinic)", "series": ["Vacancies, alone or with a guest, diffusing along the (001) twin boundary of HfO2 (monoclinic), in which the moving element or its charge changes", "Diffusion of Al in place of Hf, with one Hf vacancy, at charge -5, along grain boundaries of HfO2 (monoclinic), in which the boundary changes"], "method": "Plane-wave PAW r²SCAN, at a cutoff of 540 eV, with no spin–orbit coupling, zero-point energy, tunnelling or entropy. The periodic cell has 336 sites and one defect, 10.4 Å from its images. Its size is fixed, as are the atoms at its second boundary, 18.4 Å away. The perfect crystal's cell has 240 sites, and meshes that are about as dense. A learned potential proposed the defect's forms and the hops between them, some of several atoms at once, within about 4.5 Å of the boundary. An optimiser of ours then relaxed on r²SCAN's forces the forms that might be lowest, and the forms and saddles of the lowest routes, aiming at 0.03 eV/Å, on 2 k-points and with a Gaussian smearing of 0.01 eV. Those runs had no spin. For some lesser hop it found only a path that stays under the route's top, and no saddle. Hops in which atoms pass from site to site in a ring round the cell were left out. Each relaxed hop was traced from end to end, in steps that move no atom by more than about 0.7 Å, so a short one may have no points but its ends and its top. No frequencies were calculated. Each energy is a single point on 2 k-points, with a search for lower electronic states, extrapolated from a smearing of 0.01 eV. In the hybrids that search is the program's lighter one. The other methods are such single points on r²SCAN's deciding structures, on 2 k-points, scaled to their own volume of HfO2: HSE06 (510 eV, lengths × 1), DD-PBE0 (510 eV, lengths × 1.001) and PBEsol (510 eV, lengths × 0.9974). Lengths, charges and moments are r²SCAN's. DD-PBE0 is a dielectric-dependent hybrid, whose share of exact exchange, 0.22, is one over r²SCAN's electronic permittivity of the host. The cell's charge is fixed, on a uniform background, with no correction for its images. Levels are means over the k-points, counted from the perfect crystal's valence edge. One with little share near the defect is the host's. The cell's charge bends the bands, and so shifts them by tenths of an eV or more. A route is a chain of hops that carries Al on without end, at least partly along the named direction, and its migration barrier is its highest point over that defect's lowest form. A guest and its vacancy or extra atom travel together, within about half the cell's width, so routes on which they part are left out. The perfect crystal's search was also given the hops of a route that a separate search of ours had found. Of the host's atoms only Hf was sent from site to site, so forms and routes with antisites weren't sought, though any that turned up count. They could raise or lower the barrier. Each migration barrier counts from the lowest state in its own cell, so where the boundary binds the mover it can have a higher one than the crystal and still carry more.", "known_errors": "In random cases with a gap, a second search, twice as hard and on another potential, changed the easiest direction's value by 0.14 eV on average (10% of the mean value), and by over 0.1 eV in 2 of 12, and the other direction's by 0.05 eV on average (3% of the mean value), and by over 0.1 eV in 1 of 10. In tests, mostly of metals' grain boundaries, a new search in a cell of about twice the area changed the easiest direction's value by 0.15 eV on average (8% of the mean value), and by over 0.1 eV in 7 of 12, and the other direction's by 0.13 eV on average (6% of the mean value), and by over 0.1 eV in 3 of 11. One ordered boundary or interface at 0 K isn't a real one, which is more disordered and has many routes.", "lab_check": "This sort missed its lab check, of migration barriers in oxides. The mean error of r²SCAN was 2.69 eV for 6 measured activation energies, none in HfO₂ (75% of their size, with all of ours too low). Differences between movers in one oxide were off by 2.33 eV, or 166% of their measured size. A measured one can include the cost of forming the defect, which a migration barrier doesn't.", "clean_boundary": {"method": "r²SCAN", "crystal": "monoclinic", "disorientation_deg": 180.0, "energy_J_m2": 0.522, "excess_volume_A": 0.12, "work_of_separation_J_m2": 2.94, "roomiest_hole_radius_A": 2.12, "roomiest_hole_radius_in_the_bulk_A": 2.03, "repeat_in_coincidence_cells": 1, "found_by": "A search of 1,530 trials on interatomic potentials, ranked by the learned PET-MAD, varied the grains' slide, the boundary's number of atoms and its repeat, at the crystal's composition. r²SCAN relaxed the lowest candidates, and this is the lowest of those that ended soundly, or the simplest that ties with it."}, "gap_of_the_perfect_crystal_eV": {"r²SCAN": 4.59, "HSE06": 5.68, "DD-PBE0": 6.15, "PBEsol": 4.0}, "doubts": ["Some of these results are doubtful; see the notes after them."], "in_the_perfect_crystal": [{"defect": "Al in place of Hf, with one Hf vacancy", "searched": {"PET-MAD": {"starts": 73, "forms": 76, "paths": 126}, "r²SCAN": {"forms": 33, "paths": 18, "further_tops_looked_at": 3}}, "forms": [{"form": "A", "Al": {"neighbours_A": {"O": [1.81, 1.86, 1.86, 1.88, 1.94]}, "next_atom_beyond_those_A": 2.97, "Voronoi_volume_A3": 8.4, "from_the_nearest_Hf_site_A": 1.86, "Bader_charge_e": 2.59}, "emptiest_Hf_site_before_it_was_emptied": {"neighbours_A": {"O": [2.04, 2.05, 2.14, 2.14, 2.16, 2.24, 2.25]}, "next_atom_beyond_those_A": 3.31, "Voronoi_volume_A3": 9.2}, "nearest_atom_to_that_site_now_A": 2.14, "Al_to_that_A": 2.73, "levels": {"r²SCAN": {"highest_filled": {"eV": 0.14, "share_near_the_defect": 0.41}, "lowest_empty": {"eV": 4.65, "share_near_the_defect": 0.02}}, "HSE06": {"highest_filled": {"eV": 0.14, "share_near_the_defect": 0.39}, "lowest_empty": {"eV": 5.75, "share_near_the_defect": 0.02}}}, "over_the_lowest_form_eV": {"r²SCAN": 0.0}}, {"form": "B", "Al": {"neighbours_A": {"O": [1.68, 1.69, 1.8, 1.89]}, "next_atom_beyond_those_A": 2.89, "Voronoi_volume_A3": 9.5, "from_the_nearest_Hf_site_A": 1.84, "Bader_charge_e": 2.58}, "emptiest_Hf_site_before_it_was_emptied": {"neighbours_A": {"O": [2.04, 2.05, 2.14, 2.14, 2.16, 2.24, 2.25]}, "next_atom_beyond_those_A": 3.31, "Voronoi_volume_A3": 9.2}, "nearest_atom_to_that_site_now_A": 1.88, "Al_to_that_A": 1.88, "levels": {"r²SCAN": {"highest_filled": {"eV": 0.29, "share_near_the_defect": 0.62}, "lowest_empty": {"eV": 4.64, "share_near_the_defect": 0.01}}}, "over_the_lowest_form_eV": {"r²SCAN": 0.08}}, {"form": "C", "Al": {"neighbours_A": {"O": [1.77, 1.84, 1.94, 2.0, 2.1, 2.24]}, "next_atom_beyond_those_A": 2.99, "Voronoi_volume_A3": 7.9, "from_the_nearest_Hf_site_A": 0.34, "Bader_charge_e": 2.59}, "emptiest_Hf_site_before_it_was_emptied": {"neighbours_A": {"O": [2.04, 2.05, 2.14, 2.14, 2.16, 2.24, 2.25]}, "next_atom_beyond_those_A": 3.31, "Voronoi_volume_A3": 9.2}, "nearest_atom_to_that_site_now_A": 2.14, "Al_to_that_A": 3.99, "levels": {"r²SCAN": {"highest_filled": {"eV": 0.86, "share_near_the_defect": 0.89}, "lowest_empty": {"eV": 4.63, "share_near_the_defect": 0.01}}}, "over_the_lowest_form_eV": {"r²SCAN": 0.23}}, {"form": "D", "Al": {"neighbours_A": {"O": [1.76, 1.87, 1.89, 1.91, 2.25]}, "next_atom_beyond_those_A": 2.72, "Voronoi_volume_A3": 8.5, "from_the_nearest_Hf_site_A": 0.53, "Bader_charge_e": 2.59}, "emptiest_Hf_site_before_it_was_emptied": {"neighbours_A": {"O": [2.04, 2.05, 2.14, 2.14, 2.16, 2.24, 2.25]}, "next_atom_beyond_those_A": 3.31, "Voronoi_volume_A3": 9.2}, "nearest_atom_to_that_site_now_A": 2.11, "Al_to_that_A": 2.99, "levels": {"r²SCAN": {"highest_filled": {"eV": 0.42, "share_near_the_defect": 0.77}, "lowest_empty": {"eV": 4.64, "share_near_the_defect": 0.01}}}, "over_the_lowest_form_eV": {"r²SCAN": 0.57}}, {"form": "E", "Al": {"neighbours_A": {"O": [1.76, 1.91, 1.93, 1.94, 1.97]}, "next_atom_beyond_those_A": 3.01, "Voronoi_volume_A3": 8.8, "from_the_nearest_Hf_site_A": 1.28, "Bader_charge_e": 2.59}, "emptiest_Hf_site_before_it_was_emptied": {"neighbours_A": {"O": [2.04, 2.05, 2.14, 2.14, 2.16, 2.24, 2.25]}, "next_atom_beyond_those_A": 3.31, "Voronoi_volume_A3": 9.2}, "nearest_atom_to_that_site_now_A": 2.16, "Al_to_that_A": 2.51, "levels": {"r²SCAN": {"highest_filled": {"eV": 0.49, "share_near_the_defect": 0.74}, "lowest_empty": {"eV": 4.63, "share_near_the_defect": 0.01}}}, "over_the_lowest_form_eV": {"r²SCAN": 0.57}}, {"form": "F", "Al": {"neighbours_A": {"O": [1.79, 1.89, 1.89, 2.04, 2.13]}, "next_atom_beyond_those_A": 2.54, "Voronoi_volume_A3": 8.6, "from_the_nearest_Hf_site_A": 0.29, "Bader_charge_e": 2.59}, "emptiest_Hf_site_before_it_was_emptied": {"neighbours_A": {"O": [2.04, 2.05, 2.14, 2.14, 2.16, 2.24, 2.25]}, "next_atom_beyond_those_A": 3.31, "Voronoi_volume_A3": 9.2}, "nearest_atom_to_that_site_now_A": 2.12, "Al_to_that_A": 3.38, "levels": {"r²SCAN": {"highest_filled": {"eV": 0.55, "share_near_the_defect": 0.87}, "lowest_empty": {"eV": 4.64, "share_near_the_defect": 0.01}}}, "over_the_lowest_form_eV": {"r²SCAN": 0.88}}], "main_hops": [{"hop": 1, "between_forms": ["E", "D"], "atoms_that_move_A": [["Al", 2.12]], "Al_at_the_top": {"neighbours_A": {"O": [1.67, 1.73, 1.74]}, "next_atom_beyond_those_A": 2.75, "Voronoi_volume_A3": 10.8, "Bader_charge_e": 2.55}, "levels": {"r²SCAN": {"highest_filled": {"eV": 0.27, "share_near_the_defect": 0.37}, "lowest_empty": {"eV": 4.64, "share_near_the_defect": 0.01}}}, "top_over_its_two_ends_eV": {"r²SCAN": [0.8, 0.8]}, "top_over_the_lowest_form_eV": {"r²SCAN": 1.37}}, {"hop": 2, "between_forms": ["F", "C"], "atoms_that_move_A": [["Hf", 2.62]], "Hf_at_the_top": {"neighbours_A": {"O": [1.88, 1.93, 2.02]}, "next_atom_beyond_those_A": 2.37, "Voronoi_volume_A3": 11.6, "Bader_charge_e": 2.67}, "levels": {"r²SCAN": {"highest_filled": {"eV": 0.69, "share_near_the_defect": 0.83}, "lowest_empty": {"eV": 4.64, "share_near_the_defect": 0.02}}, "HSE06": {"highest_filled": {"eV": 0.71, "share_near_the_defect": 0.83}, "lowest_empty": {"eV": 5.74, "share_near_the_defect": 0.02}}}, "top_over_its_two_ends_eV": {"r²SCAN": [1.25, 1.9]}, "top_over_the_lowest_form_eV": {"r²SCAN": 2.13}}], "lowest_route_in_any_direction": {"hops_in_a_repeat": 12, "repeat_A": 5.29, "highest_hop": 2, "migration_barrier_eV": {"r²SCAN": 2.13, "HSE06": 2.24, "DD-PBE0": 2.21, "PBEsol": 2.1}}}], "at_the_boundary": [{"defect": "Al in place of Hf, with one Hf vacancy", "searched": {"PET-MAD": {"starts": 99, "forms": 117, "paths": 196}, "r²SCAN": {"forms": 51, "paths": 33, "further_tops_looked_at": 25}}, "forms": [{"form": "A", "Al": {"height_A": 0.04, "neighbours_A": {"O": [1.83, 1.9, 1.92, 2.03, 2.04, 2.07]}, "next_atom_beyond_those_A": 3.16, "Voronoi_volume_A3": 8.1, "from_the_nearest_Hf_site_A": 0.08, "Bader_charge_e": 2.6}, "emptiest_Hf_site_before_it_was_emptied": {"height_A": 2.42, "neighbours_A": {"O": [2.03, 2.06, 2.13, 2.13, 2.19, 2.27, 2.28]}, "next_atom_beyond_those_A": 3.3, "Voronoi_volume_A3": 9.3}, "nearest_atom_to_that_site_now_A": 2.07, "Al_to_that_A": 6.02, "levels": {"r²SCAN": {"highest_filled": {"eV": 1.29, "share_near_the_defect": 0.74}, "lowest_empty": {"eV": 4.2, "share_near_the_defect": 0.0}}, "HSE06": {"highest_filled": {"eV": 1.38, "share_near_the_defect": 0.73}, "lowest_empty": {"eV": 5.28, "share_near_the_defect": 0.0}}}, "over_the_lowest_form_eV": {"r²SCAN": 0.0}}, {"form": "B", "Al": {"height_A": 0.66, "neighbours_A": {"O": [1.74, 1.76, 1.78, 1.79]}, "next_atom_beyond_those_A": 2.84, "Voronoi_volume_A3": 8.9, "from_the_nearest_Hf_site_A": 1.09, "Bader_charge_e": 2.58}, "emptiest_Hf_site_before_it_was_emptied": {"height_A": 2.42, "neighbours_A": {"O": [2.03, 2.06, 2.13, 2.13, 2.19, 2.27, 2.28]}, "next_atom_beyond_those_A": 3.3, "Voronoi_volume_A3": 9.3}, "nearest_atom_to_that_site_now_A": 2.06, "Al_to_that_A": 3.03, "levels": {"r²SCAN": {"highest_filled": {"eV": 1.16, "share_near_the_defect": 0.68}, "lowest_empty": {"eV": 4.21, "share_near_the_defect": 0.0}}, "HSE06": {"highest_filled": {"eV": 1.25, "share_near_the_defect": 0.68}, "lowest_empty": {"eV": 5.29, "share_near_the_defect": 0.0}}}, "over_the_lowest_form_eV": {"r²SCAN": 0.01}}, {"form": "C", "Al": {"height_A": 0.09, "neighbours_A": {"O": [1.87, 1.88, 1.91, 1.93, 2.06, 2.18]}, "next_atom_beyond_those_A": 3.1, "Voronoi_volume_A3": 8.2, "from_the_nearest_Hf_site_A": 0.12, "Bader_charge_e": 2.6}, "emptiest_Hf_site_before_it_was_emptied": {"height_A": 2.82, "neighbours_A": {"O": [2.03, 2.06, 2.12, 2.13, 2.15, 2.28, 2.32]}, "next_atom_beyond_those_A": 3.32, "Voronoi_volume_A3": 9.3}, "nearest_atom_to_that_site_now_A": 2.11, "Al_to_that_A": 3.33, "levels": {"r²SCAN": {"highest_filled": {"eV": 1.42, "share_near_the_defect": 0.83}, "lowest_empty": {"eV": 4.22, "share_near_the_defect": 0.0}}}, "over_the_lowest_form_eV": {"r²SCAN": 0.8}}, {"form": "D", "Al": {"height_A": 1.89, "neighbours_A": {"O": [1.75, 1.8, 1.83, 1.86]}, "next_atom_beyond_those_A": 2.72, "Voronoi_volume_A3": 9.1, "from_the_nearest_Hf_site_A": 0.76, "Bader_charge_e": 2.58}, "emptiest_Hf_site_before_it_was_emptied": {"height_A": 0.0, "neighbours_A": {"O": [2.0, 2.0, 2.08, 2.08, 2.14, 2.14]}, "next_atom_beyond_those_A": 3.24, "Voronoi_volume_A3": 9.6}, "nearest_atom_to_that_site_now_A": 2.04, "Al_to_that_A": 2.67, "levels": {"r²SCAN": {"highest_filled": {"eV": 1.47, "share_near_the_defect": 0.8}, "lowest_empty": {"eV": 4.24, "share_near_the_defect": 0.0}}}, "over_the_lowest_form_eV": {"r²SCAN": 0.88}}, {"form": "E", "Al": {"height_A": 2.93, "neighbours_A": {"O": [1.81, 1.82, 1.83, 1.85, 1.97]}, "next_atom_beyond_those_A": 2.87, "Voronoi_volume_A3": 8.0, "from_the_nearest_Hf_site_A": 0.52, "Bader_charge_e": 2.58}, "antisites": ["Hf on O, 2.0 Å from the empty site"], "atoms_between_sites": ["O", "O", "O"], "element_of_the_empty_site": "Hf", "emptiest_Hf_site_before_it_was_emptied": {"height_A": 0.0, "neighbours_A": {"O": [2.0, 2.0, 2.08, 2.08, 2.14, 2.14]}, "next_atom_beyond_those_A": 3.24, "Voronoi_volume_A3": 9.6}, "nearest_atom_to_that_site_now_A": 1.92, "Al_to_that_A": 3.62, "host_atoms_well_off_their_sites": 2, "levels": {"r²SCAN": {"highest_filled": {"eV": 1.77, "share_near_the_defect": 0.69}, "lowest_empty": {"eV": 4.24, "share_near_the_defect": 0.0}}}, "over_the_lowest_form_eV": {"r²SCAN": 2.58}}, {"form": "F", "Al": {"height_A": 3.24, "neighbours_A": {"O": [1.87, 1.9, 1.9, 1.93, 1.94, 2.08]}, "next_atom_beyond_those_A": 2.93, "Voronoi_volume_A3": 7.4, "from_the_nearest_Hf_site_A": 0.47, "Bader_charge_e": 2.6}, "emptiest_Hf_site_before_it_was_emptied": {"height_A": 0.0, "neighbours_A": {"O": [2.0, 2.0, 2.08, 2.08, 2.14, 2.14]}, "next_atom_beyond_those_A": 3.24, "Voronoi_volume_A3": 9.6}, "nearest_atom_to_that_site_now_A": 1.98, "Al_to_that_A": 3.8, "host_atoms_well_off_their_sites": 1, "levels": {"r²SCAN": {"highest_filled": {"eV": 1.53, "share_near_the_defect": 0.72}, "lowest_empty": {"eV": 4.28, "share_near_the_defect": 0.0}}}, "over_the_lowest_form_eV": {"r²SCAN": 2.66}}, {"form": "G", "Al": {"height_A": 0.63, "neighbours_A": {"O": [1.8, 1.82, 1.82, 1.91, 2.03]}, "next_atom_beyond_those_A": 3.01, "Voronoi_volume_A3": 8.5, "from_the_nearest_Hf_site_A": 0.83, "Bader_charge_e": 2.59}, "emptiest_Hf_site_before_it_was_emptied": {"height_A": 2.82, "neighbours_A": {"O": [2.03, 2.06, 2.12, 2.13, 2.15, 2.28, 2.32]}, "next_atom_beyond_those_A": 3.32, "Voronoi_volume_A3": 9.3}, "nearest_atom_to_that_site_now_A": 1.99, "Al_to_that_A": 3.21, "host_atoms_well_off_their_sites": 1, "levels": {"r²SCAN": {"highest_filled": {"eV": 1.48, "share_near_the_defect": 0.84}, "lowest_empty": {"eV": 4.19, "share_near_the_defect": 0.0}}}, "over_the_lowest_form_eV": {"r²SCAN": 2.94}}], "main_hops": [{"hop": 1, "between_forms": ["one that isn't listed", "one that isn't listed"], "atoms_that_move_A": [["Hf", 2.92]], "Hf_at_the_top": {"height_A": 1.55, "neighbours_A": {"O": [1.91, 1.98, 2.02, 2.16, 2.41]}, "next_atom_beyond_those_A": 3.01, "Voronoi_volume_A3": 11.3, "Bader_charge_e": 2.65}, "levels": {"r²SCAN": {"highest_filled": {"eV": 1.4, "share_near_the_defect": 0.77}, "lowest_empty": {"eV": 4.29, "share_near_the_defect": 0.0}}}, "top_over_the_lowest_form_eV": {"r²SCAN": 3.4}}, {"hop": 2, "between_forms": ["D", "E"], "atoms_that_move_A": [["Hf", 1.88], ["O", 1.17], ["Al", 1.13]], "Al_at_the_top": {"height_A": 2.76, "neighbours_A": {"O": [1.82, 1.83, 1.85, 1.86, 2.18]}, "next_atom_beyond_those_A": 2.66, "Voronoi_volume_A3": 8.5, "Bader_charge_e": 2.58}, "levels": {"r²SCAN": {"highest_filled": {"eV": 1.58, "share_near_the_defect": 0.85}, "lowest_empty": {"eV": 4.24, "share_near_the_defect": 0.0}}, "HSE06": {"highest_filled": {"eV": 1.69, "share_near_the_defect": 0.85}, "lowest_empty": {"eV": 5.33, "share_near_the_defect": 0.0}}}, "top_over_its_two_ends_eV": {"r²SCAN": [2.54, 0.84]}, "top_over_the_lowest_form_eV": {"r²SCAN": 3.42}}, {"hop": 3, "between_forms": ["B", "G"], "atoms_that_move_A": [["Hf", 2.0]], "Hf_at_the_top": {"height_A": 2.59, "neighbours_A": {"O": [1.97, 1.99, 2.0, 2.35, 2.42, 2.43, 2.51]}, "next_atom_beyond_those_A": 3.02, "Voronoi_volume_A3": 10.7, "Bader_charge_e": 2.68}, "levels": {"r²SCAN": {"highest_filled": {"eV": 1.32, "share_near_the_defect": 0.86}, "lowest_empty": {"eV": 4.19, "share_near_the_defect": 0.0}}, "HSE06": {"highest_filled": {"eV": 1.4, "share_near_the_defect": 0.86}, "lowest_empty": {"eV": 5.26, "share_near_the_defect": 0.0}}}, "top_over_its_two_ends_eV": {"r²SCAN": [3.44, 0.51]}, "top_over_the_lowest_form_eV": {"r²SCAN": 3.45}}, {"hop": 4, "between_forms": ["F", "C"], "atoms_that_move_A": [["Al", 3.69], ["Hf", 1.6]], "Al_at_the_top": {"height_A": 1.96, "neighbours_A": {"O": [1.74, 1.78, 1.95, 2.01]}, "next_atom_beyond_those_A": 2.41, "Voronoi_volume_A3": 9.2, "Bader_charge_e": 2.58}, "levels": {"r²SCAN": {"highest_filled": {"eV": 1.51, "share_near_the_defect": 0.79}, "lowest_empty": {"eV": 4.23, "share_near_the_defect": 0.0}}, "HSE06": {"highest_filled": {"eV": 1.6, "share_near_the_defect": 0.79}, "lowest_empty": {"eV": 5.31, "share_near_the_defect": 0.0}}}, "top_over_its_two_ends_eV": {"r²SCAN": [1.17, 3.02]}, "top_over_the_lowest_form_eV": {"r²SCAN": 3.82}}], "lowest_route_along_[100]": {"hops_in_a_repeat": 9, "repeat_A": {"[100]": 5.11, "[010]": 0.0}, "highest_hop": 4, "migration_barrier_eV": {"r²SCAN": 3.82, "HSE06": 3.82, "DD-PBE0": 3.8, "PBEsol": 3.7}}, "lowest_route_along_[010]": {"hops_in_a_repeat": 25, "repeat_A": {"[100]": 0.0, "[010]": 5.18}, "highest_hop": 3, "migration_barrier_eV": {"r²SCAN": 3.45, "HSE06": 3.45, "DD-PBE0": 3.43, "PBEsol": 3.39}}}], "result": {"in the perfect crystal": {"migration_barrier_eV": {"r²SCAN": 2.13, "HSE06": 2.24, "DD-PBE0": 2.21, "PBEsol": 2.1}}, "along [100]": {"migration_barrier_eV": {"r²SCAN": 3.82, "HSE06": 3.82, "DD-PBE0": 3.8, "PBEsol": 3.7}}, "along [010]": {"migration_barrier_eV": {"r²SCAN": 3.45, "HSE06": 3.45, "DD-PBE0": 3.43, "PBEsol": 3.39}}, "easiest_direction_less_the_perfect_crystal_eV": {"r²SCAN": 1.32, "HSE06": 1.21, "DD-PBE0": 1.22, "PBEsol": 1.29}, "agreement": "The methods agree on the sign. In r²SCAN, HSE06, DD-PBE0 and PBEsol the migration barrier is higher along the boundary. They span 0.11 eV, or 8% of the largest. A charged cell gives no segregation energy, so this doesn't say whether the boundary carries more or less than the crystal. A barrier can be higher only because the defect is bound.", "log10_rates": {"about": "The common logarithm of (kT/h) exp(−E/kT), per second, with that migration barrier as E. The prefactor is assumed, and entropies and correlation are left out, so it may be off by a few powers of ten. It's for a defect that is already there.", "at_400_C": {"easiest direction": {"r²SCAN": -12.7, "HSE06": -12.7, "DD-PBE0": -12.5, "PBEsol": -12.2, "spread": 0.5}, "perfect crystal": {"r²SCAN": -2.8, "HSE06": -3.6, "DD-PBE0": -3.4, "PBEsol": -2.6, "spread": 1.0}}, "at_1000_C": {"easiest direction": {"r²SCAN": -0.2, "HSE06": -0.2, "DD-PBE0": -0.2, "PBEsol": 0.0, "spread": 0.2}, "perfect crystal": {"r²SCAN": 5.0, "HSE06": 4.6, "DD-PBE0": 4.7, "PBEsol": 5.1, "spread": 0.5}}}}, "structures": {"of": "Al in place of Hf, with one Hf vacancy, at the boundary, relaxed in r²SCAN", "cell_A": [[10.2269, 5.1817, 0.0], [0.0, 10.3634, 0.0], [0.0, -0.7839, 36.7928]], "boundary_at_z_A": 18.4, "symbols": "O O O O O O O O O O O O O O O O O O O O O O O O O O O O O O O O Hf Hf Hf Hf Hf Hf Hf Hf O O O O O O O O O O O O O O O O O O O O O O O O O O O O O O O O O O O O O O O O O O O O O O O O O O O O O O O O O O O O O O O O O O O O O O O O O O O O O O O O O O O O O O O O O O O O O O O O O O O O O O O O O O O O O O O O O O O O O O O O O O O O O O O O O O O O O O O O O O O O O O O O O O O O O O O O O O O O O O O O O O O O O O O O O O O O O O O O O O O O O O O O O O O O O O O O Hf Hf Hf Hf Hf Hf Hf Hf Hf Hf Hf Hf Hf Hf Hf Hf Hf Hf Hf Hf Hf Hf Hf Hf Hf Hf Hf Hf Hf Hf Hf Hf Hf Hf Hf Hf Hf Hf Hf Hf Hf Hf Hf Hf Hf Hf Hf Hf Hf Hf Hf Hf Hf Hf Hf Hf Hf Hf Hf Hf Hf Hf Hf Hf Hf Hf Hf Hf Hf Hf Hf Hf Hf Hf Hf Hf Hf Hf Hf Hf Hf Hf Hf Hf Hf Hf Hf Hf Hf Hf Hf Hf Hf Hf Hf Hf Hf Hf Hf Hf Hf Hf Al", "lowest_form_A": [[4.08, 4.1, 0.68], [1.13, 1.26, 1.16], [1.46, 3.83, 1.49], [3.5, 1.05, 1.92], [3.5, 3.74, 34.87], [1.46, 0.96, 35.31], [1.13, 3.53, 35.64], [4.08, 0.69, 36.11], [4.08, 9.28, 0.68], [1.13, 6.44, 1.16], [1.46, 9.01, 1.49], [3.5, 6.23, 1.92], [3.5, 8.92, 34.87], [1.46, 6.14, 35.31], [1.13, 8.71, 35.64], [4.08, 5.88, 36.11], [9.2, 9.28, 0.68], [6.24, 6.44, 1.16], [6.58, 9.01, 1.49], [8.61, 6.23, 1.92], [8.61, 8.92, 34.87], [6.58, 6.14, 35.31], [6.24, 8.71, 35.64], [9.2, 5.88, 36.11], [9.2, 14.46, 0.68], [6.24, 11.62, 1.16], [6.58, 14.19, 1.49], [8.61, 11.42, 1.92], [8.61, 14.1, 34.87], [6.58, 11.32, 35.31], [6.24, 13.89, 35.64], [9.2, 11.06, 36.11], [2.67, 0.2, 0.0], [0.33, 2.79, 0.0], [2.67, 5.38, 0.0], [0.33, 7.97, 0.0], [7.79, 5.38, 0.0], [5.44, 7.97, 0.0], [7.79, 10.56, 0.0], [5.44, 13.15, 0.0], [3.83, 3.59, 3.24], [0.64, 1.28, 3.78], [1.08, 3.93, 4.08], [3.0, 1.62, 4.65], [3.42, 4.24, 5.83], [0.19, 1.34, 6.42], [0.65, 3.87, 6.69], [2.53, 0.94, 7.32], [2.98, 3.53, 8.43], [4.85, 1.26, 9.06], [0.21, 3.92, 9.3], [2.07, 1.68, 9.94], [2.54, 4.26, 11.06], [4.39, 1.37, 11.69], [4.87, 3.9, 11.96], [1.64, 0.97, 12.56], [2.08, 3.59, 13.76], [3.98, 1.26, 14.34], [4.43, 3.93, 14.6], [1.24, 1.63, 15.16], [1.68, 4.04, 16.66], [3.53, 1.41, 17.04], [4.15, 3.87, 17.25], [0.95, 1.12, 17.74], [0.92, 3.74, 19.12], [4.03, 0.89, 19.58], [3.61, 3.36, 19.76], [1.63, 0.65, 20.35], [1.27, 3.11, 21.66], [4.49, 0.87, 22.21], [4.01, 3.52, 22.45], [2.13, 1.2, 23.08], [1.68, 3.84, 24.23], [4.91, 0.9, 24.85], [4.44, 3.42, 25.1], [2.58, 0.51, 25.76], [2.1, 3.09, 26.84], [0.24, 0.86, 27.48], [4.88, 3.52, 27.73], [3.02, 1.27, 28.37], [2.54, 3.86, 29.47], [0.67, 0.92, 30.1], [0.21, 3.45, 30.38], [3.44, 0.54, 30.97], [3.01, 3.16, 32.14], [1.09, 0.86, 32.71], [0.65, 3.5, 33.01], [3.84, 1.2, 33.55], [3.83, 8.77, 3.24], [0.64, 6.46, 3.78], [1.08, 9.11, 4.09], [3.0, 6.81, 4.65], [3.42, 9.42, 5.83], [0.19, 6.52, 6.42], [0.65, 9.06, 6.7], [2.53, 6.12, 7.31], [2.98, 8.72, 8.43], [4.85, 6.45, 9.06], [0.21, 9.1, 9.32], [2.08, 6.86, 9.94], [2.53, 9.45, 11.06], [4.4, 6.55, 11.68], [4.86, 9.08, 11.96], [1.64, 6.13, 12.56], [2.06, 8.79, 13.72], [3.98, 6.45, 14.28], [4.4, 9.1, 14.62], [1.2, 6.92, 15.21], [1.65, 9.43, 16.46], [3.76, 6.53, 16.86], [3.95, 9.12, 17.28], [1.42, 6.53, 18.02], [0.96, 8.98, 19.06], [4.03, 6.03, 19.59], [3.65, 8.58, 19.9], [1.7, 5.69, 20.58], [1.26, 8.32, 21.63], [4.48, 6.04, 22.22], [4.01, 8.71, 22.5], [2.15, 6.46, 23.17], [1.67, 9.04, 24.24], [4.92, 6.08, 24.86], [4.44, 8.6, 25.12], [2.59, 5.67, 25.77], [2.1, 8.27, 26.84], [0.24, 6.04, 27.49], [4.88, 8.7, 27.74], [3.02, 6.45, 28.38], [2.54, 9.04, 29.47], [0.67, 6.1, 30.1], [0.21, 8.63, 30.37], [3.44, 5.72, 30.97], [3.01, 8.34, 32.14], [1.09, 6.04, 32.71], [0.65, 8.68, 33.01], [3.84, 6.38, 33.55], [8.94, 8.77, 3.24], [5.75, 6.46, 3.78], [6.2, 9.11, 4.09], [8.12, 6.8, 4.65], [8.52, 9.42, 5.83], [5.3, 6.52, 6.42], [5.76, 9.06, 6.7], [7.64, 6.13, 7.32], [8.09, 8.73, 8.44], [9.96, 6.45, 9.06], [5.32, 9.1, 9.32], [7.2, 6.85, 9.94], [7.63, 9.42, 11.09], [9.5, 6.55, 11.69], [10.01, 9.08, 11.91], [6.76, 6.17, 12.56], [7.08, 8.86, 13.78], [9.1, 6.41, 14.31], [9.44, 9.0, 14.46], [6.37, 6.83, 15.18], [6.63, 9.44, 16.44], [8.73, 6.52, 16.89], [8.83, 9.0, 17.36], [6.17, 6.23, 17.79], [6.12, 8.9, 19.06], [9.06, 5.99, 19.56], [8.77, 8.52, 20.0], [6.74, 5.72, 20.37], [6.37, 8.32, 21.64], [9.58, 6.06, 22.21], [9.14, 8.72, 22.55], [7.22, 6.39, 23.11], [6.79, 9.01, 24.24], [10.02, 6.08, 24.86], [9.56, 8.61, 25.14], [7.69, 5.69, 25.75], [7.22, 8.28, 26.85], [5.35, 6.05, 27.48], [9.99, 8.7, 27.75], [8.13, 6.45, 28.38], [7.66, 9.04, 29.48], [5.79, 6.1, 30.1], [5.32, 8.63, 30.37], [8.55, 5.72, 30.97], [8.12, 8.34, 32.14], [6.21, 6.04, 32.71], [5.76, 8.68, 33.01], [8.95, 6.38, 33.55], [8.94, 13.96, 3.24], [5.75, 11.65, 3.78], [6.2, 14.29, 4.09], [8.12, 11.99, 4.65], [8.53, 14.6, 5.83], [5.3, 11.7, 6.42], [5.76, 14.24, 6.7], [7.64, 11.31, 7.31], [8.09, 13.9, 8.44], [9.96, 11.63, 9.04], [5.32, 14.28, 9.32], [7.19, 12.03, 9.94], [7.63, 14.61, 11.07], [9.51, 11.69, 11.64], [9.97, 14.25, 11.95], [6.73, 11.34, 12.56], [7.14, 14.0, 13.76], [8.92, 11.76, 14.18], [9.55, 14.29, 14.59], [6.31, 12.02, 15.18], [6.82, 14.52, 16.47], [8.51, 11.8, 17.12], [9.18, 14.27, 17.21], [5.91, 11.52, 17.75], [6.05, 13.94, 19.05], [9.2, 11.2, 19.61], [8.75, 13.74, 19.84], [6.79, 11.0, 20.32], [6.39, 13.51, 21.65], [9.58, 11.25, 22.25], [9.12, 13.89, 22.48], [7.22, 11.56, 23.08], [6.8, 14.19, 24.24], [10.03, 11.27, 24.87], [9.55, 13.79, 25.11], [7.68, 10.88, 25.76], [7.22, 13.46, 26.85], [5.35, 11.23, 27.48], [9.99, 13.88, 27.74], [8.13, 11.63, 28.38], [7.66, 14.22, 29.47], [5.79, 11.28, 30.1], [5.32, 13.81, 30.37], [8.55, 10.9, 30.97], [8.12, 13.52, 32.14], [6.21, 11.22, 32.71], [5.76, 13.87, 33.01], [8.95, 11.56, 33.55], [5.06, 4.98, 2.45], [2.24, 2.36, 2.85], [4.66, 2.84, 5.08], [1.76, 0.22, 5.51], [4.2, 4.96, 7.72], [1.31, 2.38, 8.15], [3.75, 2.83, 10.35], [0.86, 0.23, 10.81], [3.3, -0.19, 13.0], [0.39, 2.44, 13.44], [2.83, 2.88, 15.67], [0.01, 0.22, 15.99], [2.44, -0.11, 18.35], [0.06, 4.56, 20.82], [2.92, 1.94, 21.14], [0.47, 2.39, 23.39], [3.36, -0.19, 23.82], [0.9, 4.55, 26.03], [3.79, 1.96, 26.46], [1.34, 2.4, 28.67], [4.23, -0.18, 29.09], [1.77, -0.62, 31.31], [4.67, 1.96, 31.73], [2.24, 2.43, 33.96], [5.06, -0.2, 34.37], [5.06, 10.16, 2.45], [2.24, 7.54, 2.85], [4.65, 8.02, 5.08], [1.76, 5.4, 5.5], [4.21, 10.15, 7.72], [1.31, 7.57, 8.15], [3.75, 8.02, 10.35], [0.86, 5.42, 10.78], [3.3, 4.98, 12.99], [0.43, 7.51, 13.52], [2.79, 7.97, 15.61], [2.44, 4.87, 18.32], [4.77, 7.55, 18.38], [0.06, 9.76, 20.71], [2.91, 7.1, 21.19], [0.46, 7.59, 23.39], [3.36, 4.99, 23.81], [0.9, 9.74, 26.03], [3.79, 7.13, 26.46], [1.34, 7.59, 28.66], [4.23, 5.0, 29.09], [1.78, 4.57, 31.31], [4.67, 7.14, 31.73], [2.24, 7.61, 33.96], [5.06, 4.98, 34.37], [10.17, 10.16, 2.45], [7.35, 7.54, 2.85], [9.77, 8.02, 5.08], [6.87, 5.4, 5.51], [9.32, 10.15, 7.71], [6.42, 7.56, 8.15], [8.87, 8.02, 10.36], [5.98, 5.42, 10.8], [8.43, 4.97, 12.99], [5.53, 7.6, 13.43], [7.98, 8.11, 15.62], [5.22, 5.33, 16.0], [7.53, 4.83, 18.36], [9.8, 7.6, 18.4], [5.18, 9.79, 20.71], [7.97, 7.07, 21.19], [5.56, 7.58, 23.38], [8.47, 4.98, 23.82], [6.01, 9.73, 26.03], [8.9, 7.14, 26.46], [6.45, 7.59, 28.67], [9.34, 5.0, 29.1], [6.89, 4.57, 31.31], [9.78, 7.14, 31.73], [7.35, 7.61, 33.96], [10.18, 4.98, 34.37], [10.17, 15.35, 2.45], [7.35, 12.72, 2.85], [9.77, 13.2, 5.08], [6.87, 10.59, 5.51], [9.32, 15.33, 7.72], [6.43, 12.74, 8.16], [8.88, 13.19, 10.37], [5.98, 10.6, 10.8], [8.44, 10.17, 13.02], [5.54, 12.76, 13.42], [8.04, 13.09, 15.6], [5.05, 10.63, 16.04], [7.48, 10.32, 18.26], [9.98, 12.64, 18.31], [5.14, 14.87, 20.69], [8.02, 12.31, 21.17], [5.58, 12.76, 23.37], [8.47, 10.17, 23.84], [6.01, 14.92, 26.02], [8.91, 12.32, 26.46], [6.45, 12.77, 28.66], [9.34, 10.18, 29.1], [6.89, 9.75, 31.31], [9.78, 12.32, 31.73], [7.35, 12.79, 33.96], [10.18, 10.16, 34.37], [4.72, 2.41, 18.36]], "top_of_the_easiest_route_A": [[4.08, 4.1, 0.68], [1.13, 1.26, 1.16], [1.46, 3.83, 1.49], [3.5, 1.05, 1.92], [3.5, 3.74, 34.87], [1.46, 0.96, 35.31], [1.13, 3.53, 35.64], [4.08, 0.69, 36.11], [4.08, 9.28, 0.68], [1.13, 6.44, 1.16], [1.46, 9.01, 1.49], [3.5, 6.23, 1.92], [3.5, 8.92, 34.87], [1.46, 6.14, 35.31], [1.13, 8.71, 35.64], [4.08, 5.88, 36.11], [9.2, 9.28, 0.68], [6.24, 6.44, 1.16], [6.58, 9.01, 1.49], [8.61, 6.23, 1.92], [8.61, 8.92, 34.87], [6.58, 6.14, 35.31], [6.24, 8.71, 35.64], [9.2, 5.88, 36.11], [9.2, 14.46, 0.68], [6.24, 11.62, 1.16], [6.58, 14.19, 1.49], [8.61, 11.42, 1.92], [8.61, 14.1, 34.87], [6.58, 11.32, 35.31], [6.24, 13.89, 35.64], [9.2, 11.06, 36.11], [2.67, 0.2, 0.0], [0.33, 2.79, 0.0], [2.67, 5.38, 0.0], [0.33, 7.97, 0.0], [7.79, 5.38, 0.0], [5.44, 7.97, 0.0], [7.79, 10.56, 0.0], [5.44, 13.15, 0.0], [3.84, 3.59, 3.24], [0.65, 1.28, 3.78], [1.1, 3.92, 4.08], [3.02, 1.62, 4.64], [3.44, 4.22, 5.82], [0.22, 1.33, 6.41], [0.68, 3.86, 6.69], [2.56, 0.93, 7.3], [3.02, 3.53, 8.43], [4.9, 1.25, 9.02], [0.24, 3.9, 9.31], [2.14, 1.66, 9.92], [2.59, 4.2, 11.07], [4.41, 1.26, 11.59], [4.94, 3.86, 11.98], [1.68, 0.94, 12.56], [2.1, 3.6, 13.75], [4.08, 1.32, 14.26], [4.5, 3.92, 14.69], [1.3, 1.68, 15.22], [1.6, 4.26, 16.51], [3.78, 1.43, 16.85], [3.96, 3.98, 17.32], [1.28, 1.32, 17.99], [0.86, 3.81, 19.08], [3.91, 0.85, 19.59], [3.55, 3.4, 19.93], [1.6, 0.51, 20.51], [1.14, 3.14, 21.64], [4.36, 0.92, 22.26], [3.92, 3.57, 22.54], [2.04, 1.28, 23.17], [1.59, 3.88, 24.26], [4.84, 0.92, 24.89], [4.37, 3.45, 25.15], [2.52, 0.53, 25.81], [2.04, 3.11, 26.86], [0.18, 0.89, 27.52], [4.82, 3.54, 27.76], [2.97, 1.29, 28.41], [2.5, 3.88, 29.48], [0.64, 0.94, 30.12], [0.17, 3.46, 30.38], [3.41, 0.55, 30.99], [2.99, 3.17, 32.14], [1.08, 0.86, 32.72], [0.63, 3.51, 33.02], [3.82, 1.21, 33.56], [3.84, 8.77, 3.24], [0.65, 6.46, 3.77], [1.1, 9.11, 4.07], [3.02, 6.8, 4.64], [3.45, 9.41, 5.82], [0.22, 6.51, 6.4], [0.69, 9.04, 6.66], [2.57, 6.11, 7.29], [3.03, 8.7, 8.42], [4.89, 6.42, 9.05], [0.26, 9.09, 9.24], [2.13, 6.83, 9.9], [2.58, 9.42, 11.05], [4.45, 6.52, 11.67], [4.92, 9.05, 11.97], [1.78, 6.14, 12.47], [2.19, 8.77, 13.73], [4.06, 6.42, 14.29], [4.49, 9.11, 14.64], [1.41, 6.74, 15.06], [1.49, 8.97, 16.77], [3.65, 6.59, 16.9], [3.93, 9.18, 17.28], [1.0, 6.4, 17.78], [0.9, 8.82, 19.2], [3.9, 6.08, 19.6], [3.55, 8.61, 19.94], [1.58, 5.79, 20.44], [1.19, 8.34, 21.73], [4.39, 6.1, 22.25], [3.94, 8.75, 22.55], [2.06, 6.44, 23.16], [1.61, 9.05, 24.29], [4.84, 6.1, 24.89], [4.37, 8.63, 25.15], [2.51, 5.71, 25.8], [2.04, 8.29, 26.87], [0.18, 6.06, 27.52], [4.82, 8.72, 27.76], [2.97, 6.47, 28.41], [2.5, 9.06, 29.49], [0.64, 6.12, 30.12], [0.17, 8.65, 30.39], [3.41, 5.73, 30.99], [2.99, 8.35, 32.14], [1.08, 6.04, 32.72], [0.63, 8.69, 33.02], [3.82, 6.39, 33.56], [8.95, 8.77, 3.24], [5.76, 6.46, 3.78], [6.21, 9.1, 4.08], [8.14, 6.8, 4.64], [8.55, 9.4, 5.82], [5.33, 6.51, 6.42], [5.8, 9.04, 6.69], [7.68, 6.13, 7.29], [8.12, 8.72, 8.44], [10.01, 6.44, 9.04], [5.36, 9.08, 9.32], [7.26, 6.8, 9.91], [7.65, 9.38, 11.08], [9.56, 6.49, 11.66], [10.02, 9.03, 11.95], [6.82, 6.19, 12.49], [7.16, 8.81, 13.79], [8.94, 6.36, 14.33], [9.55, 9.02, 14.64], [6.36, 6.8, 15.19], [6.64, 9.21, 16.64], [8.62, 6.59, 16.94], [9.06, 9.29, 17.24], [6.07, 6.3, 17.86], [6.02, 8.91, 19.2], [9.1, 6.14, 19.67], [8.63, 8.59, 19.84], [6.66, 5.85, 20.47], [6.31, 8.39, 21.71], [9.49, 6.08, 22.28], [9.02, 8.75, 22.5], [7.15, 6.44, 23.15], [6.72, 9.05, 24.28], [9.96, 6.1, 24.9], [9.48, 8.63, 25.13], [7.62, 5.72, 25.8], [7.16, 8.3, 26.87], [5.3, 6.07, 27.51], [9.94, 8.72, 27.76], [8.08, 6.47, 28.4], [7.62, 9.05, 29.49], [5.75, 6.12, 30.12], [5.28, 8.65, 30.38], [8.52, 5.74, 30.99], [8.1, 8.35, 32.15], [6.19, 6.05, 32.72], [5.74, 8.69, 33.02], [8.94, 6.39, 33.56], [8.96, 13.95, 3.24], [5.76, 11.64, 3.77], [6.21, 14.29, 4.08], [8.14, 11.98, 4.64], [8.55, 14.59, 5.82], [5.33, 11.69, 6.4], [5.79, 14.23, 6.69], [7.69, 11.3, 7.28], [8.12, 13.91, 8.41], [10.01, 11.62, 9.01], [5.36, 14.26, 9.31], [7.26, 11.98, 9.88], [7.64, 14.51, 11.08], [9.6, 11.68, 11.6], [10.07, 14.2, 11.77], [6.87, 11.42, 12.49], [7.24, 14.26, 14.0], [9.36, 11.46, 14.14], [9.75, 14.27, 14.24], [6.52, 11.77, 15.13], [6.83, 14.67, 16.64], [9.26, 12.49, 16.53], [9.21, 14.63, 17.69], [6.2, 11.48, 17.79], [6.0, 14.1, 19.17], [8.94, 11.18, 19.68], [8.49, 13.96, 20.08], [6.57, 11.07, 20.42], [6.27, 13.56, 21.71], [9.52, 11.28, 22.28], [9.06, 13.9, 22.59], [7.14, 11.6, 23.12], [6.72, 14.22, 24.28], [9.95, 11.28, 24.9], [9.49, 13.81, 25.17], [7.62, 10.91, 25.78], [7.16, 13.48, 26.88], [5.3, 11.25, 27.51], [9.94, 13.9, 27.77], [8.08, 11.64, 28.41], [7.62, 14.23, 29.49], [5.75, 11.3, 30.12], [5.28, 13.83, 30.38], [8.52, 10.92, 30.99], [8.1, 13.53, 32.15], [6.19, 11.23, 32.72], [5.74, 13.87, 33.02], [8.94, 11.57, 33.56], [5.07, 4.99, 2.44], [2.24, 2.36, 2.85], [4.68, 2.82, 5.07], [1.79, 0.21, 5.49], [4.24, 4.95, 7.71], [1.36, 2.37, 8.14], [3.83, 2.79, 10.36], [0.94, 0.22, 10.76], [3.4, -0.14, 12.98], [0.45, 2.29, 13.59], [2.82, 2.86, 15.63], [2.31, -0.26, 18.46], [4.73, 2.37, 18.42], [-0.08, 4.66, 20.73], [2.76, 1.95, 21.22], [0.37, 2.44, 23.41], [3.27, -0.16, 23.88], [0.83, 4.57, 26.06], [3.74, 1.98, 26.5], [1.29, 2.42, 28.69], [4.18, -0.16, 29.12], [1.74, -0.61, 31.33], [4.64, 1.96, 31.75], [2.23, 2.44, 33.97], [5.05, -0.19, 34.37], [5.06, 10.16, 2.45], [2.24, 7.54, 2.84], [4.68, 8.0, 5.08], [1.79, 5.39, 5.49], [4.24, 10.13, 7.71], [1.36, 7.55, 8.12], [3.79, 8.0, 10.35], [0.94, 5.37, 10.77], [3.38, 4.93, 12.98], [0.51, 7.55, 13.33], [2.86, 8.06, 15.6], [-0.01, 5.6, 15.98], [2.31, 5.03, 18.36], [4.71, 7.61, 18.41], [-0.06, 9.69, 20.81], [2.78, 7.15, 21.22], [0.38, 7.6, 23.46], [3.28, 5.02, 23.87], [0.83, 9.76, 26.07], [3.73, 7.16, 26.5], [1.29, 7.61, 28.69], [4.18, 5.02, 29.12], [1.74, 4.58, 31.32], [4.64, 7.15, 31.74], [2.23, 7.62, 33.97], [5.05, 4.99, 34.37], [10.18, 10.17, 2.44], [7.36, 7.54, 2.85], [9.79, 8.0, 5.07], [6.9, 5.4, 5.5], [9.35, 10.13, 7.7], [6.47, 7.55, 8.15], [8.92, 7.99, 10.36], [6.0, 5.39, 10.78], [8.52, 4.97, 12.84], [5.58, 7.55, 13.4], [7.98, 8.04, 15.63], [5.17, 5.4, 16.06], [7.52, 4.97, 18.62], [9.88, 7.52, 18.3], [5.06, 9.8, 20.85], [7.96, 7.18, 21.24], [5.5, 7.62, 23.44], [8.4, 5.02, 23.87], [5.95, 9.76, 26.06], [8.85, 7.16, 26.49], [6.4, 7.61, 28.69], [9.3, 5.03, 29.12], [6.86, 4.58, 31.33], [9.76, 7.15, 31.74], [7.34, 7.62, 33.97], [10.17, 4.99, 34.37], [10.18, 15.35, 2.44], [7.36, 12.72, 2.84], [9.79, 13.19, 5.07], [6.9, 10.57, 5.49], [9.36, 15.32, 7.69], [6.46, 12.73, 8.12], [8.94, 13.16, 10.28], [6.02, 10.6, 10.78], [8.48, 10.12, 12.96], [5.84, 12.82, 13.66], [8.64, 14.8, 15.81], [5.24, 10.58, 16.0], [7.49, 10.12, 18.52], [5.05, 14.96, 20.82], [7.95, 12.35, 21.17], [5.5, 12.8, 23.42], [8.38, 10.21, 23.85], [5.95, 14.94, 26.06], [8.84, 12.34, 26.5], [6.4, 12.79, 28.69], [9.3, 10.2, 29.12], [6.86, 9.76, 31.32], [9.76, 12.33, 31.75], [7.34, 12.8, 33.97], [10.17, 10.17, 34.37], [0.19, -2.32, 17.71]]}, "notes_on_the_results": {"doubts": ["For Al in place of Hf, with one Hf vacancy, at the boundary: its route along [010] passes a form with an atom on another element's site, and such routes weren't sought systematically."]}, "run_times": ["search for forms and paths on the learned potential PET-MAD, 3 runs (239 to 335 atoms): 2 to 17,668 s each on 16 vCPUs (AMD EPYC, AMD EPYC 9755).", "r²SCAN relaxations of forms, paths and saddles in the DFT code, 114 runs (239 to 335 atoms): 9 to 826 s each on one H100.", "search for forms and paths on the learned potential PET-MAD, 25 runs (239 to 335 atoms): 2 to 17,161 s each on 8 vCPUs (AMD EPYC, AMD EPYC 9755, Intel Xeon).", "r²SCAN single point, with a search for lower electronic states, in the DFT code, 20 runs (239 to 335 atoms): 27 to 60 s each on one H100.", "HSE06 stresses of the perfect crystal, for its lattice, in the DFT code (12 atoms): 42 s on 16 vCPUs (AMD EPYC).", "HSE06 single point, with a search for lower electronic states, in the DFT code, 8 runs (239 to 336 atoms): 86 to 181 s each on one H100.", "r²SCAN electronic permittivity of the perfect crystal (12 atoms): 29 s on 16 vCPUs (AMD EPYC).", "DD-PBE0 stresses of the perfect crystal, for its lattice, in the DFT code (12 atoms): 34 s on 16 vCPUs (AMD EPYC).", "DD-PBE0 single point, with a search for lower electronic states, in the DFT code, 8 runs (239 to 336 atoms): 98 to 227 s each on one H100.", "PBEsol stresses of the perfect crystal, for its lattice, in the DFT code (12 atoms): 10 s on 16 vCPUs (AMD EPYC).", "PBEsol single point, with a search for lower electronic states, in the DFT code, 7 runs (239 to 335 atoms): 16 to 40 s each on one H100.", "r²SCAN single point, with a search for lower electronic states, in the DFT code (336 atoms): 50 s on one H200.", "PBEsol single point, with a search for lower electronic states, in the DFT code, 2 runs (240 to 336 atoms): 21 to 29 s each on one H200.", "r²SCAN band edges of the perfect crystal (12 atoms): 5 s on 16 vCPUs (AMD EPYC).", "HSE06 band edges of the perfect crystal (12 atoms): 14 s on 16 vCPUs (AMD EPYC).", "DD-PBE0 band edges of the perfect crystal (12 atoms): 16 s on 16 vCPUs (AMD EPYC).", "PBEsol band edges of the perfect crystal (12 atoms): 4 s on 16 vCPUs (AMD EPYC).", "r²SCAN relaxations of forms, paths and saddles in the DFT code, 42 runs (239 atoms): 134 to 3,706 s each on 16 vCPUs (AMD EPYC 9755, Intel Xeon 6975P-C, Intel Xeon Platinum 8488C).", "HSE06 single point, with a search for lower electronic states, in the DFT code (240 atoms): 86 s on one H200.", "DD-PBE0 single point, with a search for lower electronic states, in the DFT code (240 atoms): 99 s on one H200."]}